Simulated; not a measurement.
{"formula": "Mg8Zn2Ga3", "space_group": "Cmmm", "property": "orbital make-up of the electronic states", "method": {"name": "r²SCAN, with Löwdin's projections of the states", "program": "our DFT code", "known_error": "In our tests on 61 crystals, our DFT code and VASP agreed within 0.05 eV on a centre and 1 point on a share nine times in ten, but another choice of orbitals often changes a share by 10 to 60% of itself, and typically moves a centre by 0.1 eV, or by 0.3 for an early metal's d and 0.7 for a metal's p."}, "notes": ["Our DFT code projects the states on free atoms' orbitals, made orthogonal by Löwdin's method, and our own script averages over energy, so counts and shares are approximate.", "A shell's centre is the mean energy of the middle 80% of its filled states, over all its element's atoms, and its marks are the means around their 10% and 90% points. Its count includes its share of the bonds, so a formally empty shell has one too.", "In our tests against measurement (in arXiv:1505.05245 and arXiv:2007.11150), r²SCAN put the d states of Zn and Cd 1.6 to 3.2 eV too high.", "Energies are from the Fermi level, and states are counted down to −17 eV. A shell may have gaps between its marks, so its centre is a mean and needn't be a level. Weight in a distant band can pull a mark far out, and the centre too.", "Densities of states are of both spins, and are converged to about 5%, except beside narrow peaks and in dips. Those at the Fermi level are averaged over about 0.1 eV, so beside a steep edge they take in its tail."], "caution": "Some of these results are doubtful; see the notes after them.", "values": {"filled_shells": {"Zn 3d": {"electrons_per_atom": 10.0, "centre_eV": -7.58, "lower_mark_eV": -7.6, "upper_mark_eV": -7.5}, "Ga 4s": {"electrons_per_atom": 1.7, "centre_eV": -6.08, "lower_mark_eV": -8.7, "upper_mark_eV": -1.8}, "Ga 4p": {"electrons_per_atom": 3.4, "centre_eV": -2.43, "lower_mark_eV": -5.8, "upper_mark_eV": -0.5}}, "states_at_the_fermi_level_per_eV_per_atom": 0.38, "mean_states_per_eV_per_atom_in_ranges_from_the_fermi_level": {"−1.5 to 0 eV": 0.39, "−0.3 to 0 eV": 0.39, "0 to 0.3 eV": 0.35, "0 to 1.5 eV": 0.3}, "shares_at_the_fermi_level_percent": {"Ga 4p": 35, "Ga 4s": 6, "the rest": 59}, "states_at_the_fermi_level_per_eV_per_atom_of_its_element": {"Zn 3d": 0.003, "Ga 4s": 0.099, "Ga 4p": 0.57}}, "structure": {"cell": {"a": 9.212, "b": 12.796, "c": 4.627}, "sites": [["Mg", "4i", 0, 0.1292, 0], ["Mg", "4i", 0, 0.37, 0], ["Mg", "8q", 0.2403, 0.1281, 0.5], ["Zn", "4j", 0, 0.2552, 0.5], ["Ga", "2c", 0.5, 0, 0.5], ["Ga", "4g", 0.2456, 0, 0]], "relaxed_in": "r²SCAN", "starting_structure": "a calculated one from the Alexandria database"}, "ground_state": {"method": "r²SCAN", "program": "our DFT code", "energy_above_hull_meV_per_atom": 104, "magnetic_order": "none"}, "notes_on_the_results": {"notes": ["Within 1.5 eV of the Fermi level the density of states, per eV and atom and averaged over about 0.1 eV, is highest (0.43) at −1.00 eV. Within 1.5 eV of the Fermi level it is lowest (0.22) at +1.05 eV.", "The rest of the states lies in shells that aren't named, such as most elements' outer s, or in no orbital, as between the atoms. At the Fermi level it is so large that the named shells are a poor description. Most metals' empty p shells aren't projected on, so their neighbours' counts and shares take in part of that weight."]}, "run_times": {"this_property": ["Our DFT code, r²SCAN single point with density of states (13 atoms, 200 k-points, 1,134-point k-mesh for the density of states): 22 s on 16 vCPUs (AMD EPYC)."]}}